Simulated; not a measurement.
{"formula": "Hf7ZrO16", "space_group": "P1", "property": "vacancy", "of": {"defect": "O vacancy", "site": ["O", "1a", 0.6784, 0.4272, 0.2992], "charge": 0}, "method": {"name": "r²SCAN supercell, relaxed in a fixed cell", "program": "dft", "known_error": "In 25 pure metals the vacancy's energy was 0.3 eV from the measured one on average and up to 1.1 eV off, and O's in twelve oxides 0.8 eV and up to 1.9; no alloy or metallic compound was checked, and of magnetic compounds only two oxides, whose O vacancies were 0.3 and 0.9 eV too high."}, "notes": ["It is in a supercell of 96 atoms that repeats every 10.1 Å.", "In the compound the chemical potential of O is at most its element's, and wherever it is lower, the vacancy costs less by as much.", "Only the neutral defect was calculated, though in a crystal with a gap a charged one may cost less.", "An element's sites are numbered in the order in which the structure lists them.", "The values leave out spin–orbit coupling.", "The remaining notes are on the crystal's structure and ground state.", "The gap in r²SCAN is typically 20 to 30% too narrow, by our tests."], "values": {"formation_energy_with_its_atom_put_in_its_element_eV": 6.49, "the_same_with_no_atom_moved_eV": 6.6, "element_as": "O₂ molecules", "change_of_net_moment_muB": 0.0}, "structure": {"cell": {"a": 7.137, "b": 7.146, "c": 7.276, "alpha": 119.25, "beta": 119.16, "gamma": 90.33}, "sites": [["Hf", "1a", 0, 0, 0], ["Hf", "1a", 0.0167, 0.0165, 0.4999], ["Hf", "1a", 0.0326, 0.5323, 0.5653], ["Hf", "1a", 0.0493, 0.5493, 0.065], ["Hf", "1a", 0.4997, 0.4991, 0.0001], ["Hf", "1a", 0.5324, 0.0313, 0.5646], ["Hf", "1a", 0.5497, 0.0486, 0.0646], ["Zr", "1a", 0.5174, 0.5161, 0.5013], ["O", "1a", 0.0004, 0.8604, 0.6645], ["O", "1a", 0.1216, 0.3709, 0.7642], ["O", "1a", 0.1782, 0.928, 0.3012], ["O", "1a", 0.1861, 0.5481, 0.398], ["O", "1a", 0.3207, 0.1787, 0.1639], ["O", "1a", 0.3693, 0.7268, 0.8975], ["O", "1a", 0.389, 0.1384, 0.8005], ["O", "1a", 0.4096, 0.6602, 0.2634], ["O", "1a", 0.5011, 0.359, 0.6654], ["O", "1a", 0.6224, 0.8726, 0.7653], ["O", "1a", 0.6784, 0.4272, 0.2992], ["O", "1a", 0.6877, 0.0481, 0.3991], ["O", "1a", 0.8202, 0.6811, 0.1643], ["O", "1a", 0.8688, 0.2279, 0.8988], ["O", "1a", 0.8918, 0.6402, 0.802], ["O", "1a", 0.9104, 0.1598, 0.2646]], "relaxed_in": "r²SCAN", "starting_structure": "an ordered model of a disordered alloy, made by putting other elements into a structure from the Materials Project or the Crystallography Open Database and relaxing it with the learned potential PET-OMat"}, "ground_state": {"method": "r²SCAN", "program": "dft", "energy_above_hull_meV_per_atom": 20, "magnetic_order": "none"}, "notes_on_the_results": {"notes": ["Of the sites that DFT relaxed, the cheapest is O11.", "Relaxing moves the nearest atoms: 3 Hf by under 0.01 Å on average; 1 Zr by 0.02 Å inwards; 2 O by 0.05 Å inwards on average.", "The crystal's gap in r²SCAN is 4.77 eV, and the vacancy leaves 2.0 electrons in it, about 2.6 eV above the valence band. Its empty levels lie down to about 0.2 eV under the conduction band.", "A learned potential (PET-OMat) gave DFT its first guesses, and found no other low minimum by pushing the atoms around this vacancy. Also relaxed: O10, 0.02 eV higher (its largest move is O's 0.07 Å and its highest filled level lies about 2.6 eV above the valence band); O8, 0.05 eV higher (its largest move is O's 0.07 Å and its highest filled level lies about 2.6 eV above the valence band); O15, 0.06 eV higher (its largest move is O's 0.07 Å and its highest filled level lies about 2.6 eV above the valence band); O3, 0.09 eV higher; O7, 0.09 eV higher; O16, 0.10 eV higher; O2, 0.10 eV higher; O4, 0.27 eV higher; O9, 0.27 eV higher; O5, 0.30 eV higher; O12, 0.35 eV higher; O14, 0.36 eV higher; and 3 more."]}, "run_times": {"this_property": ["The learned potential PET-OMat, relaxations of a supercell with a vacancy (95 atoms, 16 defect positions): 4.3 min on 16 vCPUs (AMD EPYC).", "r²SCAN relaxation in a fixed cell, 17 runs (8 k-points): from 64 s (96 atoms, 5 steps) to 2.5 min (95 atoms, 7 steps) on 16 vCPUs (AMD EPYC), summing to 31 min.", "r²SCAN single point, 57 runs: from 26 s (24 atoms, 108 k-points) to 3.4 min (95 atoms, 3×3×3 k-mesh) on 16 vCPUs (AMD EPYC), summing to 91 min.", "r²SCAN single point (24 atoms, 32 k-points): 35 s on 4 vCPUs (AMD EPYC).", "Together these used 34 vCPU-hours.", "Its runs, timed or not, include those on the perfect crystal, but not any shared ones behind its element's energy."]}}